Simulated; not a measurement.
{"formula": "YPtGe", "space_group": "Pnma", "property": "Bader charges", "method": {"name": "r²SCAN, with Bader's analysis of the density", "program": "our DFT code", "known_error": "In our tests on over 100 crystals, our DFT code's and VASP's mean charges of an element differed by 0.01 e in the median, and by about 0.3 e at most, in perchlorates, where our DFT code's match a calculation with all the electrons."}, "notes": ["A Bader charge is not an oxidation state: in a salt it's usually smaller, and in an alloy it also counts how the atoms share the space.", "Our own script averages the atoms' charges, and gives any maximum of the density on a bond between two like atoms of a non-metal or metalloid to those atoms.", "Electrons between the atoms, as in an electride, count as an atom's unless the density has a maximum there.", "The values leave out spin–orbit coupling."], "structure": {"cell": {"a": 7.041, "b": 4.354, "c": 7.584}, "sites": [["Y", "4c", 0.0029, 0.25, 0.2045], ["Pt", "4c", 0.2961, 0.25, 0.9164], ["Ge", "4c", 0.1898, 0.25, 0.5889]], "relaxed_in": "r²SCAN", "starting_structure": "a calculated one from the Materials Project"}, "values": {"mean_charges_e": {"Y": 1.78, "Pt": -1.54, "Ge": -0.23}, "mean_basin_volumes_Å3": {"Y": 14.7, "Pt": 25.3, "Ge": 18.1}}, "ground_state": {"method": "r²SCAN", "program": "our DFT code", "energy_above_hull_meV_per_atom": 0, "magnetic_order": "none"}, "run_times": {"this_property": ["Our DFT code, r²SCAN single point with Bader charges (12 atoms, 400 k-points): 13 s on 16 vCPUs (AMD EPYC)."]}}